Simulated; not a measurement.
{"formula": "La3CBi", "space_group": "Pnma", "property": "relaxed structure and formation energy", "method": {"name": "r²SCAN+rVV10", "program": "dft"}, "notes": ["A learned potential took the relaxation's first steps, and DFT finished it. No distortion of lower symmetry was looked for, except any that an order of spins or orbitals brings, so the crystal may be unstable against one.", "The values with spin–orbit coupling rest on a further run, with no atom moved. All the others leave it out.", "The hull is built from a list of measured and predicted phases of these elements, in the same method. Most of those were relaxed by a learned potential and then loosely by DFT, which in a few left the potential's cell as it was.", "Without spin–orbit coupling, which lowers free atoms of Tl, Pb, Bi and Po, the cohesive energy is too high.", "The states at the Fermi level are averaged over about 0.1 eV.", "A label such as La1 counts that element's sites, in the structure's order.", "Our list of phases has no other structure of this formula, so none was compared."], "structure": {"cell": {"a": 8.692, "b": 4.23, "c": 15.323}, "sites": [["La", "4c", 0.0238, 0.25, 0.0986], ["La", "4c", 0.1797, 0.25, 0.5034], ["La", "4c", 0.2876, 0.25, 0.7997], ["C", "4c", 0.1515, 0.25, 0.94], ["Bi", "4c", 0.4154, 0.25, 0.17]], "relaxed_in": "r²SCAN+rVV10", "before_relaxation": {"source": "a guess, made by putting other elements into another crystal's structure, and relaxing or resizing it with learned potentials", "space_group": "Pnma", "cell": {"a": 8.901, "b": 4.186, "c": 15.139}, "sites": [["La", "4c", 0.0235, 0.25, 0.0993], ["La", "4c", 0.1769, 0.25, 0.502], ["La", "4c", 0.2883, 0.25, 0.7948], ["C", "4c", 0.1559, 0.25, 0.9409], ["Bi", "4c", 0.4192, 0.25, 0.1706]]}}, "values": {"formation_energy_eV_per_atom": -0.674, "energy_above_hull_meV_per_atom": 0, "cohesive_energy_eV_per_atom": 5.26, "band_gap_eV": 0.0, "states_at_fermi_level_per_eV_per_atom": 0.35, "unenhanced_sommerfeld_coefficient_mJ_per_K2_per_mol_of_atoms": 0.83, "density_g_per_cm3": 7.52, "volume_Å3_per_atom": 28.17, "magnetic_order": "none", "formation_energy_with_spin_orbit_eV_per_atom": -0.666, "band_gap_with_spin_orbit_eV": 0.0, "states_at_fermi_level_with_spin_orbit_per_eV_per_atom": 0.36, "dimensions_of_bonding": 3, "is_polar": false, "nearest_neighbours_Å": {"La–C": 2.45, "La–Bi": 3.37}, "neighbours": {"La1": "3 C at 2.67 Å, 7 La at 3.37 to 3.77 Å and 2 Bi at 3.58 and 3.67 Å", "La2": "2 C at 2.75 Å (101° apart), 7 La at 3.37 to 3.78 Å and 3 Bi (2 at 3.42 and 1 at 3.51 Å)", "La3": "1 C at 2.45 Å, 4 Bi (2 at 3.37 and 2 at 3.40 Å) and 4 La (2 at 3.77 and 2 at 3.78 Å)", "C": "6 La (1 at 2.45, 3 at 2.67 and 2 at 2.75 Å) [CLa₆ octahedron, uneven bonds, angles 77 to 105°]", "Bi": "9 La at 3.37 to 3.67 Å"}, "lowest_mixture_of_other_formulas": [{"formula": "La2Bi", "space_group": "I4/mmm", "share_of_atoms": 0.6, "formation_energy_eV_per_atom": -0.93, "structure_is_from": "the Materials Project"}, {"formula": "La4C5", "space_group": "Pbam", "share_of_atoms": 0.3, "formation_energy_eV_per_atom": -0.309, "structure_is_by_analogy": true}, {"formula": "La2C", "space_group": "R-3m", "share_of_atoms": 0.1, "formation_energy_eV_per_atom": -0.22, "structure_is_by_analogy": true}], "energy_above_that_mixture_meV_per_atom": -1}, "notes_on_the_results": {"notes": ["Through its 3 C, La1 shares edges with 3 La, and corners with 9 La (La–C–La 84 to 176°). Through its 2 C, La2 shares an edge with 1 La, and corners with 8 La (La–C–La 84 to 172°). Through its 1 C, La3 shares corners with 5 La (La–C–La 93 to 176°). That count leaves out Bi.", "The formation energy is relative to double hcp La, graphite and rhombohedral Bi.", "The relaxed crystal is itself among the listed phases, one built by analogy with a form of La₃HgC.", "No lower state came from starting with parallel spins.", "With spin–orbit coupling it has no gap, as the last band that the electrons could fill and the next overlap by at least 0.12 eV. Without it there is none, as they overlap by at least 0.12 eV. The two overlaps come from different k-points, so a change in them needn't all be the coupling's. With so many states at the Fermi level, that doesn't mean that it is near a gap."], "on_the_method": {"known_error": "On compounds with a large volume per atom in our tests, it missed measured formation enthalpies by 0.06 eV per atom and volumes by 1.7% on average. Its competing phases and elements may have used any of our builds. Put on one zero, their energies agreed within 0.13 meV per atom in nine of ten, but about one magnetic run in fifty ended in another state."}}, "run_times": {"relaxation_and_ground_state": ["The learned potential PET-MAD, first guess at the structure, which DFT may not use (20 atoms): 11 s on 4 vCPUs (AMD EPYC).", "r²SCAN+rVV10 single point (20 atoms, 16 k-points, spin-polarised): 88 s on 4 vCPUs (AMD EPYC).", "r²SCAN+rVV10 single point, 4 runs (20 atoms): from 11 s (56 k-points, light settings) to 46 s (56 k-points, spin-polarised, light settings) on 16 vCPUs (AMD EPYC), summing to 2.0 min.", "r²SCAN+rVV10 relaxation (20 atoms, 72 k-points, 7 steps): 36 s on 16 vCPUs (AMD EPYC).", "r²SCAN+rVV10 single point with band energies (20 atoms, 84 k-points, bands at 114 k-points): 49 s on 16 vCPUs (AMD EPYC).", "r²SCAN+rVV10 single point with density of states (20 atoms, 32 k-points, 256-point k-mesh for the density of states): 27 s on 16 vCPUs (AMD EPYC).", "r²SCAN+rVV10+SOC single point with density of states (20 atoms, 32 k-points, 256-point k-mesh for the density of states): 9.7 min on 16 vCPUs (AMD EPYC).", "r²SCAN+rVV10+SOC single point with band energies (20 atoms, 32 k-points, bands at 14 k-points): 44 s on 16 vCPUs (AMD EPYC).", "Together these used 3.9 vCPU-hours."]}}